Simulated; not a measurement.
{"formula": "GeSi", "crystal": "ordered SiGe", "space_group": "F-43m", "property": "how much a point defect lowers the lattice thermal conductivity", "of": {"defect": "Bi on Ge's site", "site": "4a (0, 0, 0)", "charge": 1, "unpaired_electrons": 0, "guest's_distance_from_that_site_in_r²SCAN_Å": 0.01, "masses_amu": {"Bi": 209.0, "Ge": 72.6}, "1e20_per_cm3_as_percent_of_the_atoms": 0.21}, "series": ["Defects on Ge's site in ordered SiGe, at a charge of +1, as scatterers of heat", "Bi on Ge's site in ordered SiGe, at each charge, as a scatterer of heat", "Bi on Ge's site in different crystals, at a charge of +1, as a scatterer of heat"], "method": {"programs": "VASP 6.6.1 for the forces, phono3py 4.13 for three-phonon scattering and the Boltzmann equation, FourPhonon 1.3 for four-phonon scattering, and our own scripts for the sum over the three lowest branches, isotope scattering (by Tamura's formula), relaxations, force constants and T-matrix", "steps": ["The defect's spin and starting structure were taken from a separate search of ours in VASP, among several structures. By that search's energies in r²SCAN, set against HSE06's band edges, this is its stable charge for Fermi levels from 0 to 1.07 eV above the valence-band top, in a gap of 1.09 eV.", "It was relaxed in r²SCAN in supercells of 64 and 216 sites, and from r²SCAN's structure in HSE06 and in PBEsol in 64, each at that method's own lattice constants, in a uniform background charge. Since one k-point can distort a defect in the small supercell, r²SCAN relaxed it there with 4 symmetric ones, and the force that one alone then leaves was taken out of the other two methods' relaxations. Its distances and stretching constants are given for the large supercell in r²SCAN, and for the small one in the other two.", "In each of those, force constants were calculated for the guest and its first neighbours, and for any far-moved or spin-bearing atoms and their neighbours, by moves of ±0.02 Å, with symmetry used for equivalent atoms. In r²SCAN's small supercell that was done for the nearest 17 atoms, out to about the second neighbours, and every method takes the outer ones' part from there. HSE06 and PBEsol take the change from the small supercell to the large one from r²SCAN. Further out, to about 11 Å, the change in the force constants comes from the defect's strain and the pure crystal's third-order constants.", "Each phonon's rate of scattering is the T-matrix's, which holds to all orders for one defect in an endless crystal (after Mingo and others, 2010). It's averaged over the defect's orientations, multiplied by the concentration, and added to the phonon's other rates. A rate that is given for a frequency is a weighted mean over the phonons within about 12% of it, each scaled to it as the fourth power (or within about 20% and as the square, for the pure crystal's). So near a sharp resonance it can be far from the rate at that very frequency. Mass and bonds interfere, so their separate parts don't add up to the whole. A resonance here is a frequency at which one scattering channel's phase shift rises through an odd multiple of π/2, where that channel scatters as strongly as it can. It may be sharp or very broad, and is counted only if the shift goes on by at least 0.1π before it falls back. The shifts are found with the crystal's spectrum smoothed over about 0.2% of its highest frequency, so a resonance that needs a sharper feature of that spectrum, such as a flat band's edge, isn't counted. In 200 tests on coarser grids of frequencies and wavevectors, 96% gave the same result within 3%. In the others the lowest resonance moved by up to 60%, or was found on only one grid.", "The pure crystal was relaxed in each method, at 0 K and with no thermal expansion. HSE06's was relaxed in r²SCAN with the hybrid's change in the forces and stress added, as found in a supercell of 64 atoms.", "Its harmonic force constants come from moving each atom by ±0.02 Å, in r²SCAN in a supercell of 216 atoms. HSE06's and PBEsol's are those, plus the method's own difference from r²SCAN in 64 atoms. Each supercell has one k-point, away from Γ, and a cutoff of 420 eV. The host's Ge has its d shell in the PAW core. The dipoles' long-range part has VASP's Born charges in PBEsol, and the electronic permittivity in r²SCAN from our DFT code.", "Its third- and fourth-order constants were fitted to the forces in small, randomly shaken supercells, in r²SCAN and in PBEsol. HSE06 has no fit of its own. It takes r²SCAN's, with the third order multiplied by 1.01, the ratio of the two methods' cubic forces in one shaken supercell.", "The conductivity is the lattice's alone, with three-phonon, four-phonon and natural isotope scattering, and is a mean over directions unless one is named. Relaxation times were summed over a mesh of 29,791 wavevectors, except in the three lowest branches, which our own script summed over 6,000 distinct ones that crowd towards Γ. There the three- and four-phonon rates are interpolated, with the three-phonon ones near Γ calculated on meshes two and four times as fine. For longer waves than were calculated, both are taken to fall as the square of the frequency. What the full solution of the Boltzmann equation adds to the relaxation times' result was taken from a mesh of 9,261 wavevectors, and the tunnelling between branches was added."], "known_error": "This method missed our pass mark against measurements at 300 K. For 11 impurities that give few free carriers, r²SCAN's added thermal resistivity is typically off by a factor of 1.6, either way, where the mark was 1.5. The worst three are off by 2.5 to 3, and the conductivity itself typically by 22%. Of 21 pairs of their samples that differ clearly, 15 are in the right order. A twelfth impurity gave no result. It's much worse for dopants that give free carriers. For five in Si, 3C-SiC and GaN, the measured added resistivity is typically four times r²SCAN's, and can be far more, probably because the carriers' own scattering is left out. So these values aren't those of a crystal with that many free carriers. The change in the force constants is cut off beyond the nearest atoms, in every method alike. Against r²SCAN's own forces for a frozen sound wave, on ten dopants, that put the bonds' part of the scattering off by about 10% in the middle of the acoustic band, and by a typical factor of 1.5 (2.7 at worst) at the lowest frequencies tested, either way. Against published calculations of 12 defects, r²SCAN's added resistivity is within 40% for nine. For three shallow dopants it's about two to four times smaller than theirs, which we haven't explained."}, "results": {"r²SCAN": {"mean_conductivity_at_300_K_without_free_carriers_W_per_m_K": {"pure": 128, "1e17 per cm³": 126, "1e18 per cm³": 116, "1e19 per cm³": 86.7, "1e20 per cm³": 44.4, "1e21 per cm³": 16.7}, "defects_per_cm3_that_lower_it_by": {"a tenth": 1.1e+18, "half": 3.5e+19}, "with_1e20_defects_per_cm3": {"fall_at_300_K_percent": 65, "added_thermal_resistivity_at_300_K_m_K_per_kW": 15, "conductivity_at_300_K_with_part_of_the_scattering_W_per_m_K": {"the change of mass alone": 46.2, "the change of the bonds alone": 102}, "other_conductivities_W_per_m_K": {"at 200 K": {"pure": 194, "with_defects": 61.0}, "at 400 K": {"pure": 95.0, "with_defects": 36.4}, "at 600 K": {"pure": 61.1, "with_defects": 27.5}, "with boundaries that limit free paths to 20 nm, at 300 K": {"pure": 10.5, "with_defects": 8.04}, "with boundaries that limit free paths to 100 nm, at 300 K": {"pure": 29.5, "with_defects": 16.2}, "with boundaries that limit free paths to 1000 nm, at 300 K": {"pure": 73.1, "with_defects": 26.1}}, "below_which_half_of_the_heat_is_carried_by_relaxation_times_at_300_K": {"frequency_THz": {"pure": 2.1}, "free_path_nm": {"pure": 780}}, "mean_scattering_rates_of_phonons_at_300_K_per_ns": {"0.5 THz": {"by_the_defects": 0.039, "by_their_mass_alone": 0.037, "by_their_bonds_alone": 0.0013, "in_the_pure_crystal": 0.74}, "1 THz": {"by_the_defects": 0.94, "by_their_mass_alone": 0.8, "by_their_bonds_alone": 0.022, "in_the_pure_crystal": 1.9}, "1.5 THz": {"by_the_defects": 13, "by_their_mass_alone": 8.2, "by_their_bonds_alone": 0.15, "in_the_pure_crystal": 2.6}, "2 THz": {"by_the_defects": 260, "by_their_mass_alone": 120, "by_their_bonds_alone": 0.83, "in_the_pure_crystal": 4.0}, "3 THz": {"by_the_defects": 56, "by_their_mass_alone": 56, "by_their_bonds_alone": 27, "in_the_pure_crystal": 22}, "4 THz": {"by_the_defects": 50, "by_their_mass_alone": 40, "by_their_bonds_alone": 16, "in_the_pure_crystal": 33}}}, "lowest_resonance": {"frequency_THz": 2.0}, "the_guest's_neighbours": [{"to": "4 Si", "distance_Å": 2.64, "stretching_constant_eV_per_Å2": 6.9}], "Ge's_neighbours_in_the_pure_crystal": [{"to": "4 Si", "distance_Å": 2.4, "stretching_constant_eV_per_Å2": 7.3}], "principal_stiffnesses_against_moving_that_atom_alone_eV_per_Å2": {"Bi": [11.8, 11.8, 11.8], "Ge in the pure crystal": [12.7, 12.7, 12.7]}}, "HSE06": {"mean_conductivity_at_300_K_without_free_carriers_W_per_m_K": {"pure": 133, "1e17 per cm³": 132, "1e18 per cm³": 121, "1e19 per cm³": 91.4, "1e20 per cm³": 47.3, "1e21 per cm³": 17.9}, "defects_per_cm3_that_lower_it_by": {"a tenth": 1.1e+18, "half": 3.7e+19}, "with_1e20_defects_per_cm3": {"fall_at_300_K_percent": 65, "added_thermal_resistivity_at_300_K_m_K_per_kW": 14, "conductivity_at_300_K_with_part_of_the_scattering_W_per_m_K": {"the change of mass alone": 49.1, "the change of the bonds alone": 108}, "other_conductivities_W_per_m_K": {"at 200 K": {"pure": 203, "with_defects": 65.4}, "at 400 K": {"pure": 99.5, "with_defects": 38.7}, "at 600 K": {"pure": 64.4, "with_defects": 29.3}, "with boundaries that limit free paths to 20 nm, at 300 K": {"pure": 10.7, "with_defects": 8.26}, "with boundaries that limit free paths to 100 nm, at 300 K": {"pure": 30.5, "with_defects": 16.8}, "with boundaries that limit free paths to 1000 nm, at 300 K": {"pure": 75.5, "with_defects": 27.1}}, "below_which_half_of_the_heat_is_carried_by_relaxation_times_at_300_K": {"frequency_THz": {"pure": 2.2}, "free_path_nm": {"pure": 810}}, "mean_scattering_rates_of_phonons_at_300_K_per_ns": {"0.5 THz": {"by_the_defects": 0.038, "by_their_mass_alone": 0.036, "by_their_bonds_alone": 0.0011, "in_the_pure_crystal": 0.68}, "1 THz": {"by_the_defects": 0.9, "by_their_mass_alone": 0.77, "by_their_bonds_alone": 0.019, "in_the_pure_crystal": 1.9}, "1.5 THz": {"by_the_defects": 12, "by_their_mass_alone": 7.8, "by_their_bonds_alone": 0.13, "in_the_pure_crystal": 2.6}, "2 THz": {"by_the_defects": 250, "by_their_mass_alone": 110, "by_their_bonds_alone": 0.7, "in_the_pure_crystal": 3.8}, "3 THz": {"by_the_defects": 55, "by_their_mass_alone": 56, "by_their_bonds_alone": 24, "in_the_pure_crystal": 22}, "4 THz": {"by_the_defects": 49, "by_their_mass_alone": 39, "by_their_bonds_alone": 14, "in_the_pure_crystal": 30}}}, "lowest_resonance": {"frequency_THz": 2.0}, "the_guest's_neighbours": [{"to": "4 Si", "distance_Å": 2.62, "stretching_constant_eV_per_Å2": 7.4}], "Ge's_neighbours_in_the_pure_crystal": [{"to": "4 Si", "distance_Å": 2.4, "stretching_constant_eV_per_Å2": 7.7}], "principal_stiffnesses_against_moving_that_atom_alone_eV_per_Å2": {"Bi": [12.2, 12.2, 12.2], "Ge in the pure crystal": [13.1, 13.1, 13.1]}}, "PBEsol": {"mean_conductivity_at_300_K_without_free_carriers_W_per_m_K": {"pure": 107, "1e17 per cm³": 106, "1e18 per cm³": 97.6, "1e19 per cm³": 75.6, "1e20 per cm³": 41.5, "1e21 per cm³": 16.1}, "defects_per_cm3_that_lower_it_by": {"a tenth": 1.2e+18, "half": 4.5e+19}, "with_1e20_defects_per_cm3": {"fall_at_300_K_percent": 61, "added_thermal_resistivity_at_300_K_m_K_per_kW": 15, "conductivity_at_300_K_with_part_of_the_scattering_W_per_m_K": {"the change of mass alone": 43.3, "the change of the bonds alone": 87.8}, "other_conductivities_W_per_m_K": {"at 200 K": {"pure": 168, "with_defects": 57.5}, "at 400 K": {"pure": 77.5, "with_defects": 33.4}, "at 600 K": {"pure": 48.1, "with_defects": 24.5}, "with boundaries that limit free paths to 20 nm, at 300 K": {"pure": 9.7, "with_defects": 7.58}, "with boundaries that limit free paths to 100 nm, at 300 K": {"pure": 26.1, "with_defects": 15.2}, "with boundaries that limit free paths to 1000 nm, at 300 K": {"pure": 61.0, "with_defects": 24.3}}, "below_which_half_of_the_heat_is_carried_by_relaxation_times_at_300_K": {"frequency_THz": {"pure": 1.9}, "free_path_nm": {"pure": 840}}, "mean_scattering_rates_of_phonons_at_300_K_per_ns": {"0.5 THz": {"by_the_defects": 0.05, "by_their_mass_alone": 0.046, "by_their_bonds_alone": 0.0016, "in_the_pure_crystal": 0.9}, "1 THz": {"by_the_defects": 1.4, "by_their_mass_alone": 1.1, "by_their_bonds_alone": 0.028, "in_the_pure_crystal": 2.1}, "1.5 THz": {"by_the_defects": 33, "by_their_mass_alone": 15, "by_their_bonds_alone": 0.21, "in_the_pure_crystal": 2.7}, "2 THz": {"by_the_defects": 130, "by_their_mass_alone": 170, "by_their_bonds_alone": 2.1, "in_the_pure_crystal": 7.5}, "3 THz": {"by_the_defects": 44, "by_their_mass_alone": 33, "by_their_bonds_alone": 31, "in_the_pure_crystal": 34}, "4 THz": {"by_the_defects": 46, "by_their_mass_alone": 35, "by_their_bonds_alone": 18, "in_the_pure_crystal": 35}}}, "lowest_resonance": {"frequency_THz": 1.8}, "the_guest's_neighbours": [{"to": "4 Si", "distance_Å": 2.64, "stretching_constant_eV_per_Å2": 6.9}], "Ge's_neighbours_in_the_pure_crystal": [{"to": "4 Si", "distance_Å": 2.41, "stretching_constant_eV_per_Å2": 7.2}], "principal_stiffnesses_against_moving_that_atom_alone_eV_per_Å2": {"Bi": [11.0, 11.0, 11.0], "Ge in the pure crystal": [12.0, 12.0, 12.0]}}}, "agreement": "At 300 K, 1e20 of these defects per cm³ lower the mean conductivity by 65% in r²SCAN, 65% in HSE06 and 61% in PBEsol. So the methods agree closely on the added resistivity, whose largest value is 1.08 times the smallest. Beside that of the Ge that it replaces, the guest's mean stiffness is 7% lower in r²SCAN, 7% lower in HSE06 and 8% lower in PBEsol. In every method the change of mass alone scatters more than that of the bonds. The lowest resonance is at 2.0 THz in r²SCAN, 2.0 THz in HSE06 and 1.8 THz in PBEsol.", "structure": {"host": {"cell_in_Å": {"r²SCAN": {"a": 5.553}, "HSE06": {"a": 5.546}, "PBEsol": {"a": 5.56}}, "sites_in_r²SCAN": [["Ge", "4a", 0.0, 0.0, 0.0], ["Si", "4c", 0.25, 0.25, 0.25]], "starting_structure": "a calculated one from the Materials Project"}, "the_guest's_place_in_r²SCAN_as_fractions_of_the_cell": [0.999, 0.999, 0.001], "nearby_atoms_in_r²SCAN_in_Å_from_the_guest_with_x_along_a_and_y_in_the_plane_of_a_and_b": [["Bi", 0.0, 0.0, 0.0], ["Si", 1.53, 1.53, 1.52], ["Si", -1.53, -1.53, 1.53], ["Si", -1.52, 1.53, -1.53], ["Si", 1.53, -1.52, -1.53], ["Ge", -2.82, -2.82, -0.02], ["Ge", 0.02, -2.82, 2.82], ["Ge", -2.82, 0.02, 2.82], ["Ge", 2.82, 2.82, -0.02], ["Ge", -2.82, -0.01, -2.82], ["Ge", 0.02, 2.82, -2.82], ["Ge", 2.82, -0.01, 2.82], ["Ge", 2.82, -2.82, 0.01], ["Ge", -0.01, -2.82, -2.82], ["Ge", 2.82, 0.02, -2.82], ["Ge", -2.82, 2.82, 0.01], ["Ge", -0.01, 2.82, 2.82]]}, "notes": {"on all the methods": ["These values are for this defect alone, spread at random, with no clusters or precipitates. The higher concentrations may be far more than the crystal can dissolve.", "A charged defect comes with free carriers or with other defects that balance its charge, and their own scattering is left out, as is any heat that carriers conduct. For a shallow dopant, the free carriers can scatter more than the dopant does.", "Spin–orbit coupling is left out.", "In r²SCAN, the added resistivity at 1e20 per cm³ changes by 1.5% without the finest mesh of wavevectors, by relaxation times, and by 0.23% if the second neighbours' own force constants come from the strain alone.", "The real material's atoms are disordered, which scatters phonons strongly. This ordered model conducts much better, so a defect lowers its conductivity by a larger share.", "The pure crystal's own force constants and scattering rates were calculated once beforehand, in 105 core-hours, which the runs below leave out.", "VASP prints its BRMIX warning once in a charged cell's first, rough run, since that starts from neutral atoms' density. That one is harmless."]}, "run_times": ["r²SCAN relaxation in VASP, 2 runs (64 to 216 atoms): 276 to 637 s each on 32 vCPUs (AMD EPYC, Intel Xeon).", "r²SCAN relaxation in VASP (64 atoms): 57 s on 16 vCPUs (Intel Xeon).", "r²SCAN force constants in VASP (64 atoms): 919 s on 16 vCPUs (AMD EPYC).", "the change in the force constants, and the supercell's stability, 4 runs: 1 to 2 s each on 4 vCPUs (AMD EPYC, Intel Xeon).", "r²SCAN force constants in VASP, 2 runs (216 atoms): 1,039 to 1,466 s each on 32 vCPUs (AMD EPYC, Intel Xeon).", "the T-matrix, and the Boltzmann equation in phono3py, 3 runs: 285 to 653 s each on 16 vCPUs (AMD EPYC, Intel Xeon).", "the scattering's phase shifts, for any resonances, 3 runs: 82 to 110 s each on 16 vCPUs (AMD EPYC).", "HSE06 relaxation in VASP (64 atoms): 324 s on 16 vCPUs (AMD EPYC).", "HSE06 force constants in VASP (64 atoms): 1,279 s on 16 vCPUs (Intel Xeon).", "PBEsol relaxation in VASP (64 atoms): 54 s on 16 vCPUs (AMD EPYC).", "PBEsol force constants in VASP (64 atoms): 176 s on 16 vCPUs (AMD EPYC)."]}